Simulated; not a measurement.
{"formula": "Mn4Rh8Ga3Ge", "space_group": "R-3m", "property": "relaxed structure and formation energy", "method": {"name": "r²SCAN", "program": "dft", "known_error": "On magnetic metals in our tests, it missed measured formation enthalpies by 0.08 eV per atom and volumes by 2% on average. Its competing phases and elements may have used any of our builds. Put on one zero, their energies agreed within 0.13 meV per atom in nine of ten, but about one magnetic run in fifty ended in another state."}, "notes": ["A learned potential took the relaxation's first steps, and DFT finished it. No distortion of lower symmetry was looked for, except any that an order of spins or orbitals brings, so the crystal may be unstable against one.", "The hull is built from a list of measured and predicted phases of these elements, in the same method. Most of those were relaxed by a learned potential and then loosely by DFT, which in a few left the potential's cell as it was.", "In our tests the cohesive energies of 22 transition metals missed by 0.4 eV per atom on average, and a compound carries its elements' errors in proportion.", "The states at the Fermi level are averaged over about 0.1 eV.", "A label such as Mn1 counts that element's sites, in the structure's order.", "Our list of phases has no other structure of this formula, so none was compared.", "r²SCAN can give a metal moments that are too large, or that the real one lacks, and can choose the wrong order."], "caution": "Some of these results are doubtful; see the notes after them.", "values": {"formation_energy_eV_per_atom": -0.675, "energy_above_hull_meV_per_atom": 0, "cohesive_energy_eV_per_atom": 4.98, "band_gap_eV": 0.0, "states_at_fermi_level_per_eV_per_atom": 0.24, "unenhanced_sommerfeld_coefficient_mJ_per_K2_per_mol_of_atoms": 0.57, "density_g_per_cm3": 10.07, "volume_Å3_per_atom": 13.65, "magnetic_order": "ferromagnetic", "kind_of_order_is_decided_in_this_method": false, "net_moment_μB_per_formula_unit": 17.97, "dimensions_of_bonding": 3, "is_polar": false, "nearest_neighbours_Å": {"Mn–Rh": 2.57, "Rh–Ge": 2.57, "Rh–Ga": 2.6}, "neighbours": {"Mn1": "8 Rh at 2.57 to 2.63 Å, 3 Ga at 3.00 Å and 3 Ge at 3.03 Å", "Mn2": "8 Rh (7 at 2.61 and 1 at 2.64 Å) and 6 Ga (3 at 3.00 and 3 at 3.01 Å)", "Rh1 and Rh3": "4 Mn at 2.57 to 2.61 Å, 4 Ga at 2.60 to 2.62 Å and 6 Rh at 3.01 to 3.03 Å", "Rh2": "3 Ge at 2.60 Å, 4 Mn (1 at 2.61 and 3 at 2.63 Å), 1 Ga at 2.64 Å and 6 Rh (3 at 2.98 and 3 at 3.01 Å)", "Rh4": "1 Ge at 2.57 Å, 4 Mn (3 at 2.59 and 1 at 2.64 Å), 3 Ga at 2.62 Å and 6 Rh (3 at 3.01 and 3 at 3.03 Å)", "Ga1 and Ga2": "8 Rh at 2.60 to 2.64 Å and 6 Mn at 3.00 to 3.01 Å", "Ge": "8 Rh (2 at 2.57 and 6 at 2.60 Å) and 6 Mn at 3.03 Å"}, "lowest_mixture_of_other_formulas": [{"formula": "Rh2MnGa", "space_group": "Fm-3m", "share_of_atoms": 0.5, "formation_energy_eV_per_atom": -0.681, "structure_is_from": "the Materials Project"}, {"formula": "Mn2Rh4GaGe", "space_group": "R-3m", "share_of_atoms": 0.5, "formation_energy_eV_per_atom": -0.664, "structure_is_by_analogy": true}], "energy_above_that_mixture_meV_per_atom": -3}, "structure": {"cell": {"a": 4.258, "c": 41.723}, "sites": [["Mn", "6c", 0, 0, 0.1243], ["Mn", "6c", 0, 0, 0.375], ["Rh", "6c", 0, 0, 0.0627], ["Rh", "6c", 0, 0, 0.1868], ["Rh", "6c", 0, 0, 0.3125], ["Rh", "6c", 0, 0, 0.4383], ["Ga", "3a", 0, 0, 0], ["Ga", "6c", 0, 0, 0.2502], ["Ge", "3b", 0, 0, 0.5]], "relaxed_in": "r²SCAN", "before_relaxation": {"source": "a guess, made by putting other elements into another crystal's structure, and relaxing or resizing it with learned potentials", "space_group": "R-3m", "cell": {"a": 4.264, "c": 41.762}, "sites": [["Mn", "6c", 0, 0, 0.1243], ["Mn", "6c", 0, 0, 0.3751], ["Rh", "6c", 0, 0, 0.0627], ["Rh", "6c", 0, 0, 0.1868], ["Rh", "6c", 0, 0, 0.3125], ["Rh", "6c", 0, 0, 0.4385], ["Ga", "3a", 0, 0, 0], ["Ga", "6c", 0, 0, 0.2502], ["Ge", "3b", 0, 0, 0.5]]}}, "notes_on_the_results": {"notes": ["The formation energy is relative to antiferromagnetic δ-Mn (lower in r²SCAN than its usual form), fcc Rh, α-Ga and diamond Ge.", "The relaxed crystal is itself among the listed phases, one built by analogy with a form of Mn₄Co₈Ga₃Ge.", "The magnetic order is undecided, since the lowest states are too close to rank with confidence."]}, "run_times": {"relaxation_and_ground_state": ["The learned potential PET-OMat, first guess at the structure, which DFT may not use (16 atoms): 8 s on 4 vCPUs (AMD EPYC).", "r²SCAN single point (16 atoms, 49 k-points, spin-polarised): 10 s on 4 vCPUs (AMD EPYC).", "r²SCAN single point, 26 runs (spin-polarised): from 8 s (16 atoms, 256 k-points, light settings) to 65 s (32 atoms, 196 k-points, light settings) on 16 vCPUs, summing to 12 min.", "r²SCAN relaxation, 4 runs (spin-polarised): from 12 s (16 atoms, 196 k-points, 4 steps) to 26 s (32 atoms, 100 k-points, 6 steps) on 16 vCPUs (AMD EPYC), summing to 78 s.", "r²SCAN relaxation (16 atoms, 196 k-points, spin-polarised, 5 steps): 7.6 min on 16 vCPUs (AMD EPYC).", "r²SCAN single point, 2 runs (16 atoms, 1,024 k-points, spin-polarised): 4.2 min each on 32 vCPUs (AMD EPYC).", "r²SCAN single point with band energies (16 atoms, 1,024 k-points, bands at 111 k-points, spin-polarised): 48 s on 16 vCPUs (AMD EPYC).", "Together these used 10 vCPU-hours."]}}